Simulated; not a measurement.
{"formula": "Ca2TaPt4Ge3", "space_group": "P-4m2", "property": "relaxed structure and formation energy", "method": {"name": "r²SCAN", "program": "our DFT code", "known_error": "On alloys and other crystals with few anions or none in our tests, it missed measured formation enthalpies by 0.05 eV per atom and volumes by 1.5% on average. Its competing phases and elements may have used any of our builds. Put on one zero, their energies agreed within 0.13 meV per atom in nine of ten, but about one magnetic run in fifty ended in another state."}, "notes": ["A learned potential took the relaxation's first steps, and DFT finished it. No distortion of lower symmetry was looked for, except any that an order of spins or orbitals brings, so the crystal may be unstable against one.", "The values with spin–orbit coupling rest on a further run, with no atom moved. All the others leave it out. In our tests on six compounds, our DFT code and VASP differed by 0.01 eV per atom on average in the coupling's effect on the formation energy.", "The hull is built from a list of measured and predicted phases of these elements, in the same method. Most of those were relaxed by a learned potential and then loosely by DFT, which in a few left the potential's cell as it was.", "In our tests the cohesive energies of 22 transition metals missed by 0.4 eV per atom on average, and a compound carries its elements' errors in proportion.", "The states at the Fermi level are averaged over about 0.1 eV.", "A label such as Pt1 counts that element's sites, in the structure's order.", "Our list of phases has no other structure of this formula, so none was compared."], "structure": {"cell": {"a": 4.139, "c": 10.994}, "sites": [["Ca", "2g", 0, 0.5, 0.2642], ["Ta", "1a", 0, 0, 0], ["Pt", "1c", 0.5, 0.5, 0.5], ["Pt", "1d", 0, 0, 0.5], ["Pt", "2g", 0, 0.5, 0.86], ["Ge", "1b", 0.5, 0.5, 0], ["Ge", "2g", 0, 0.5, 0.6368]], "relaxed_in": "r²SCAN", "before_relaxation": {"source": "a calculated one from the Alexandria database", "space_group": "P-4m2", "cell": {"a": 4.168, "c": 11.101}, "sites": [["Ca", "2g", 0, 0.5, 0.2638], ["Ta", "1a", 0, 0, 0], ["Pt", "1c", 0.5, 0.5, 0.5], ["Pt", "1d", 0, 0, 0.5], ["Pt", "2g", 0, 0.5, 0.8598], ["Ge", "1b", 0.5, 0.5, 0], ["Ge", "2g", 0, 0.5, 0.6363]]}}, "values": {"formation_energy_eV_per_atom": -0.797, "energy_above_hull_meV_per_atom": 67, "cohesive_energy_eV_per_atom": 5.45, "band_gap_eV": 0.0, "states_at_fermi_level_per_eV_per_atom": 0.64, "unenhanced_sommerfeld_coefficient_mJ_per_K2_per_mol_of_atoms": 1.5, "density_g_per_cm3": 11.1, "volume_Å3_per_atom": 18.83, "magnetic_order": "none", "formation_energy_with_spin_orbit_eV_per_atom": -0.786, "band_gap_with_spin_orbit_eV": 0.0, "states_at_fermi_level_with_spin_orbit_per_eV_per_atom": 0.62, "dimensions_of_bonding": 3, "is_polar": false, "nearest_neighbours_Å": {"Pt–Ge": 2.45, "Ta–Pt": 2.58, "Ca–Ge": 3.12}, "neighbours": {"Ca": "6 Ge (4 at 3.12 and 2 at 3.57 Å), 8 Pt (4 at 3.23 and 4 at 3.32 Å) and 2 Ta at 3.57 Å [1 more Ge at 4.10 Å]", "Ta": "4 Pt at 2.58 Å, 4 Ge at 2.93 Å and 4 Ca at 3.57 Å [distorted cuboctahedron]", "Pt1 and Pt2": "4 Ge at 2.56 Å, 4 Pt at 2.93 Å and 4 Ca at 3.32 Å", "Pt3": "3 Ge (1 at 2.45 and 2 at 2.58 Å), 2 Ta at 2.58 Å and 4 Ca at 3.23 Å", "Ge1": "4 Pt at 2.58 Å, 4 Ta at 2.93 Å and 4 Ca at 3.57 Å [distorted cuboctahedron]", "Ge2": "5 Pt (1 at 2.45 and 4 at 2.56 Å) and 4 Ca at 3.12 Å"}, "lowest_mixture_of_other_formulas": [{"formula": "CaPt2Ge2", "space_group": "P2_1/c", "share_of_atoms": 0.385, "formation_energy_eV_per_atom": -0.848, "structure_is_from": "OQMD"}, {"formula": "CaPtGe", "space_group": "Pnma", "share_of_atoms": 0.369, "formation_energy_eV_per_atom": -0.979, "structure_is_from": "the Materials Project"}, {"formula": "TaPt2", "space_group": "Cmcm", "share_of_atoms": 0.185, "formation_energy_eV_per_atom": -0.817, "structure_is_from": "the Materials Project"}, {"formula": "Ta5Ge3", "space_group": "I4/mcm", "share_of_atoms": 0.061, "formation_energy_eV_per_atom": -0.418, "structure_is_from": "our own calculations"}], "energy_above_that_mixture_meV_per_atom": 67}, "notes_on_the_results": {"notes": ["The formation energy is relative to fcc Ca, bcc Ta, fcc Pt and diamond Ge.", "No lower state came from starting with parallel or opposed spins."]}, "run_times": {"relaxation_and_ground_state": ["The learned potential PET-MAD, first guess at the structure, which DFT may not use (10 atoms): 13 s on 4 vCPUs (Intel Xeon).", "Our DFT code, r²SCAN single point, 8 runs (10 atoms): from 12 s (196 k-points, light settings) to 26 s (196 k-points, spin-polarised, light settings) on 4 vCPUs, summing to 2.5 min.", "Our DFT code, r²SCAN single point, 3 runs (20 atoms, spin-polarised, light settings): from 15 s (100 k-points) to 32 s (128 k-points) on 16 vCPUs (AMD EPYC), summing to 64 s.", "Our DFT code, r²SCAN relaxation (10 atoms, 196 k-points, 6 steps): 24 s on 4 vCPUs (AMD EPYC).", "Our DFT code, r²SCAN single point with band energies (10 atoms, 256 k-points, bands at 115 k-points): 14 s on 16 vCPUs (AMD EPYC).", "Our DFT code, r²SCAN single point with density of states (10 atoms, 147 k-points, 1,176-point k-mesh for the density of states): 33 s on 4 vCPUs (AMD EPYC).", "Our DFT code, r²SCAN+SOC single point with density of states (10 atoms, 147 k-points, 1,176-point k-mesh for the density of states): 32 s on 16 vCPUs (AMD EPYC).", "Together these used 44 vCPU-minutes."]}}